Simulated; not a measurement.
{"material": "amorphous SiO₂/largely crystalline HfO₂ with an oxide layer of Na", "family": "dipole layers between amorphous silica and largely crystalline hafnia", "design": {"dopant": "Na", "codopant": null, "share": 50}, "added_cations_1e14_per_cm2": {"Na": 7.26}, "method": "Learned potentials made this structure. NEP89 quenched the two films, and PET-MAD relaxed them, and then, with every mass set to 25 u, melted the middle of the stack at 5000 K, held it at 3200 K for 4.5 ps, cooled it to 1400 K in 9 ps and then to 100 K, and relaxed it. r²SCAN at 500 eV (PAW, Γ point, dipole correction) then relaxed it for up to 12 steps, towards 0.12 eV/Å. Atoms tagged 0 stayed where the potentials put them, and those tagged 2 moved as one body. The undoped stacks' and crystalline oxides' values were calculated beforehand in the DFT code, with the same PAW files. A threshold shift is the vacuum step of a blank, which is the same stack with a layer of HfO₂, less this stack's.", "check_against_measurements": "This method missed its check: for six elements, differences between mean shifts were 0.32 V off, where 0.25 was allowed and predicting no change gives 0.44. That supports a large change's direction, and not its size. The other quantities are unchecked. No measured shift was compared for Na.", "limits": "There is no silicon channel, gate metal or fixed charge, and the layer was put at the interface by hand. The potentials have no explicit long-range electrostatics. PET-MAD's energies favour large dipoles more than r²SCAN's do, so it probably exaggerates differences between layers. The slab's free faces can set its gap. The melt's height is fixed by an assumed volume for each oxide, which the added thickness mostly repeats.", "note": "This is one small glass. Its step scatters from glass to glass by 0.6 to 1.2 V, depending on the layer, so only the mean of many is a prediction. A state's shares are as the DFT code divides it among the atoms, and another division would give other shares.", "zero_of_the_shifts": "The blank only adds HfO₂ to HfO₂, which should shift nothing, yet its vacuum step lies 0.26 ± 0.05 V from that of the stack with no layer, for an unknown cause. So the zero of these shifts is unsure by about that much, and those from the blank were mostly more negative than the measured ones.", "threshold_shift_of_all_cells_V": {"mean": -1.595, "standard_error": 0.097, "cells": 127, "mean_from_the_stack_with_no_layer": -1.33}, "r2SCAN": {"vacuum_step_hafnia_less_silica_eV": 2.055, "slab_gap_eV": 2.468, "highest_filled_state_shares": {"Si": 0.0, "O": 0.95, "Hf": 0.05, "Na": 0.0}, "lowest_empty_state_shares": {"Si": 0.23, "O": 0.69, "Hf": 0.0, "Na": 0.08}, "threshold_shift_V": -3.908, "largest_force_left_eV_per_angstrom": 0.083, "dopants": {"Na": {"effective_coordination_number": 3.84, "oxygen_bond_angstrom": 2.332, "share_of_its_oxygens_on_Si": 0.54, "share_of_its_oxygens_on_Hf": 0.64}}, "Si_O_Si_bridges": 44, "oxygens_on_one_Si": 8, "O_O_bonds": 0}, "structure_from_the_learned_potentials": {"cell_angstrom": [10.5, 10.5, 28.0], "elements": "Si Si Si O O O O O Si O O O O O O O O O Si O Si O O O Si O O O O O Si O Si O O Si Si O Si Si Si O O O Si O O O Si O O Si O Si Si O O O O O O O O Si O O O Si Si O Si Si Hf O O Hf Hf O Hf O O O O O O Hf O Hf O Hf Hf O O Hf Hf O O O O Hf O O Hf O O O O Hf Hf Hf O Hf O O O O O Hf O O O O O Hf O Hf Hf O Hf O O O Hf O Hf O O O O O Hf O O O Na Na Na Na Na O Na O Na O Na O", "tags": "101000110010010110110100101010110101100011110110011011010001100101011000122122212221121222221212122211121121112211112121112121221111222221211121111111111111", "positions_angstrom": [[4.736, 8.479, 11.066], [5.356, 6.507, 5.791], [5.42, 1.789, 9.147], [4.18, 5.397, 5.63], [1.628, 4.806, 5.558], [1.114, 8.47, 7.725], [4.596, 2.732, 10.208], [4.956, 4.489, 12.287], [8.049, 5.33, 6.002], [6.78, 2.412, 8.455], [10.138, 0.352, 13.037], [6.089, 2.103, 5.938], [2.906, 4.525, 7.854], [3.443, 2.553, 12.87], [0.042, 10.028, 5.926], [8.955, 2.649, 12.57], [4.568, 7.175, 12.022], [6.75, 5.894, 5.197], [2.797, 5.633, 9.073], [5.502, 9.583, 12.009], [1.043, 8.726, 6.132], [5.528, 8.005, 9.707], [2.514, 9.02, 5.573], [9.442, 9.755, 8.259], [0.626, 1.592, 9.551], [4.476, 9.098, 7.477], [3.385, 9.104, 10.426], [7.927, 3.803, 6.511], [2.908, 1.742, 15.286], [8.487, 1.21, 6.708], [9.684, 4.06, 13.04], [1.899, 0.794, 10.127], [0.017, 8.71, 8.882], [8.453, 5.069, 13.3], [3.513, 2.834, 5.917], [3.718, 2.905, 14.543], [9.258, 1.118, 12.02], [0.571, 7.324, 5.472], [4.574, 1.642, 6.29], [4.758, 7.742, 8.311], [4.652, 2.918, 11.85], [9.82, 1.319, 10.445], [5.935, 0.503, 9.954], [5.846, 1.843, 12.222], [0.358, 5.767, 5.911], [0.889, 3.195, 9.529], [0.723, 9.064, 10.277], [5.62, 6.753, 7.373], [9.351, 6.058, 8.437], [1.313, 5.709, 9.733], [9.316, 4.818, 9.469], [4.083, 9.208, 5.896], [3.709, 5.31, 10.341], [0.283, 4.548, 10.203], [9.804, 0.37, 7.13], [9.592, 7.422, 9.203], [4.896, 7.964, 5.171], [0.142, 5.61, 7.532], [4.504, 1.344, 7.895], [7.855, 0.305, 11.806], [2.522, 5.77, 12.815], [0.369, 1.413, 7.834], [4.37, 0.25, 5.472], [3.83, 5.706, 11.923], [9.456, 5.36, 5.176], [2.094, 9.838, 12.535], [3.315, 7.041, 8.477], [2.022, 9.836, 10.969], [6.3, 0.424, 11.532], [8.207, 6.273, 7.323], [3.06, 4.377, 6.23], [7.349, 2.369, 6.919], [6.342, 7.46, 17.322], [9.908, 5.121, 22.772], [6.411, 7.928, 22.828], [6.315, 2.724, 16.729], [1.161, 9.079, 22.397], [9.91, 10.371, 22.774], [8.158, 3.829, 22.401], [3.069, 4.324, 14.938], [1.16, 7.609, 21.006], [1.158, 5.085, 20.814], [2.908, 5.122, 22.768], [9.836, 3.949, 18.12], [7.565, 4.116, 15.798], [2.91, 1.246, 21.298], [0.205, 3.979, 14.283], [8.161, 9.078, 22.401], [6.406, 2.679, 22.829], [6.408, 1.242, 21.303], [1.159, 3.829, 22.396], [8.157, 2.358, 21.015], [6.651, 3.879, 18.44], [2.91, 6.495, 21.298], [8.324, 5.063, 18.694], [4.668, 10.335, 20.816], [7.823, 1.424, 16.971], [2.91, 7.932, 22.824], [4.665, 5.086, 20.816], [4.66, 3.829, 22.399], [1.433, 5.744, 16.879], [2.281, 3.382, 18.608], [0.854, 10.32, 18.573], [8.16, 7.608, 21.012], [2.972, 6.12, 19.082], [6.731, 7.136, 15.301], [8.158, 5.082, 20.818], [2.932, 7.281, 17.253], [8.2, 0.24, 18.531], [2.974, 1.945, 17.381], [4.662, 7.61, 21.01], [9.907, 1.243, 21.301], [6.804, 9.2, 18.227], [8.212, 6.441, 17.229], [4.774, 6.11, 17.084], [6.35, 6.346, 19.131], [8.159, 10.333, 20.819], [8.293, 5.901, 15.19], [6.409, 5.119, 22.775], [1.169, 1.075, 17.121], [10.178, 6.687, 14.883], [4.452, 3.449, 17.362], [1.158, 10.334, 20.814], [1.535, 5.676, 14.752], [9.912, 7.931, 22.824], [4.947, 10.268, 18.621], [4.663, 9.079, 22.399], [1.157, 2.358, 21.007], [1.043, 4.878, 18.676], [4.857, 0.988, 17.091], [6.384, 1.053, 19.265], [9.973, 6.255, 19.257], [6.411, 6.493, 21.302], [4.66, 2.36, 21.009], [9.909, 6.494, 21.3], [6.41, 10.369, 22.777], [2.911, 10.372, 22.767], [5.307, 2.872, 14.858], [2.907, 2.681, 22.822], [4.497, 8.604, 17.48], [4.768, 4.887, 18.68], [3.019, 0.654, 19.029], [9.91, 2.681, 22.826], [9.874, 1.149, 19.267], [7.008, 3.35, 13.59], [4.829, 5.817, 14.845], [1.48, 1.356, 13.593], [9.872, 2.431, 16.463], [10.215, 7.54, 17.27], [2.719, 7.303, 15.234], [0.132, 8.773, 13.546], [1.697, 8.603, 17.939], [10.436, 3.398, 7.264], [0.101, 4.498, 11.757], [3.49, 9.315, 14.269], [9.635, 9.513, 17.909]]}, "structure_after_r2SCAN": {"cell_angstrom": [10.5, 10.5, 28.0], "elements": "Si Si Si O O O O O Si O O O O O O O O O Si O Si O O O Si O O O O O Si O Si O O Si Si O Si Si Si O O O Si O O O Si O O Si O Si Si O O O O O O O O Si O O O Si Si O Si Si Hf O O Hf Hf O Hf O O O O O O Hf O Hf O Hf Hf O O Hf Hf O O O O Hf O O Hf O O O O Hf Hf Hf O Hf O O O O O Hf O O O O O Hf O Hf Hf O Hf O O O Hf O Hf O O O O O Hf O O O Na Na Na Na Na O Na O Na O Na O", "tags": "101000110010010110110100101010110101100011110110011011010001100101011000122122212221121222221212122211121121112211112121112121221111222221211121111111111111", "positions_angstrom": [[4.784, 8.412, 11.056], [5.356, 6.507, 5.791], [5.448, 1.732, 9.138], [4.18, 5.397, 5.63], [1.628, 4.806, 5.558], [1.114, 8.47, 7.725], [4.637, 2.664, 10.184], [5.08, 4.397, 12.222], [8.049, 5.33, 6.002], [6.78, 2.412, 8.455], [10.274, 0.073, 12.876], [6.089, 2.103, 5.938], [2.906, 4.525, 7.854], [3.624, 2.348, 12.801], [0.042, 10.028, 5.926], [9.118, 2.411, 12.549], [4.636, 7.088, 11.975], [6.75, 5.894, 5.197], [2.836, 5.623, 9.082], [5.589, 9.517, 11.95], [1.043, 8.726, 6.132], [5.572, 7.958, 9.681], [2.514, 9.02, 5.573], [9.442, 9.755, 8.259], [0.717, 1.561, 9.528], [4.476, 9.098, 7.477], [3.444, 9.04, 10.381], [7.927, 3.803, 6.511], [3.161, 1.403, 15.169], [8.487, 1.21, 6.708], [9.853, 3.818, 13.016], [1.986, 0.747, 10.094], [0.017, 8.71, 8.882], [8.624, 4.822, 13.238], [3.513, 2.834, 5.917], [3.941, 2.617, 14.481], [9.376, 0.912, 11.938], [0.571, 7.324, 5.472], [4.574, 1.642, 6.29], [4.758, 7.742, 8.311], [4.794, 2.821, 11.814], [9.905, 1.236, 10.375], [5.992, 0.412, 9.864], [6.046, 1.782, 12.08], [0.358, 5.767, 5.911], [0.952, 3.169, 9.47], [0.778, 9.041, 10.252], [5.62, 6.753, 7.373], [9.351, 6.058, 8.437], [1.354, 5.689, 9.738], [9.364, 4.804, 9.46], [4.083, 9.208, 5.896], [3.812, 5.257, 10.277], [0.342, 4.503, 10.183], [9.804, 0.37, 7.13], [9.593, 7.422, 9.196], [4.896, 7.964, 5.171], [0.142, 5.61, 7.532], [4.504, 1.344, 7.895], [7.967, 0.138, 11.653], [2.623, 5.58, 12.73], [0.369, 1.413, 7.834], [4.37, 0.25, 5.472], [3.945, 5.597, 11.877], [9.456, 5.36, 5.176], [2.253, 9.751, 12.516], [3.315, 7.041, 8.477], [2.097, 9.785, 10.958], [6.413, 0.323, 11.436], [8.207, 6.273, 7.323], [3.06, 4.377, 6.23], [7.349, 2.369, 6.919], [6.603, 7.084, 17.272], [10.202, 4.716, 22.663], [6.706, 7.523, 22.719], [6.591, 2.33, 16.645], [1.456, 8.674, 22.288], [10.204, 9.966, 22.664], [8.453, 3.424, 22.292], [3.29, 4.037, 14.842], [1.454, 7.204, 20.897], [1.453, 4.68, 20.705], [3.203, 4.716, 22.659], [10.115, 3.56, 18.01], [7.816, 3.757, 15.703], [3.204, 0.84, 21.189], [0.416, 3.664, 14.204], [8.456, 8.673, 22.292], [6.701, 2.274, 22.72], [6.703, 0.837, 21.194], [1.454, 3.424, 22.287], [8.452, 1.953, 20.906], [6.93, 3.484, 18.325], [3.205, 6.09, 21.189], [8.608, 4.665, 18.607], [4.963, 9.93, 20.706], [8.093, 1.014, 16.84], [3.205, 7.526, 22.714], [4.96, 4.68, 20.707], [4.955, 3.424, 22.289], [1.697, 5.384, 16.797], [2.548, 2.984, 18.493], [1.134, 9.937, 18.476], [8.455, 7.203, 20.903], [3.252, 5.716, 18.98], [6.981, 6.798, 15.237], [8.453, 4.677, 20.709], [3.212, 6.905, 17.201], [8.487, -0.155, 18.428], [3.254, 1.547, 17.289], [4.957, 7.204, 20.901], [10.202, 0.838, 21.192], [7.082, 8.817, 18.154], [8.482, 6.072, 17.164], [5.043, 5.724, 16.997], [6.633, 5.942, 19.032], [8.454, 9.928, 20.709], [8.528, 5.583, 15.159], [6.704, 4.714, 22.666], [1.473, 0.637, 16.97], [10.415, 6.388, 14.805], [4.725, 3.052, 17.259], [1.453, 9.929, 20.705], [1.759, 5.417, 14.719], [10.207, 7.526, 22.715], [5.239, 9.893, 18.529], [4.958, 8.674, 22.29], [1.452, 1.953, 20.898], [1.317, 4.481, 18.591], [5.123, 0.579, 16.955], [6.667, 0.69, 19.134], [10.256, 5.852, 19.145], [6.706, 6.088, 21.193], [4.955, 1.955, 20.9], [10.204, 6.089, 21.191], [6.705, 9.964, 22.668], [3.206, 9.967, 22.658], [5.531, 2.561, 14.75], [3.202, 2.276, 22.713], [4.773, 8.219, 17.413], [5.046, 4.491, 18.58], [3.305, 0.274, 18.923], [10.205, 2.276, 22.716], [10.162, 0.766, 19.142], [7.209, 3.109, 13.542], [5.081, 5.503, 14.777], [1.524, 1.216, 13.641], [10.134, 2.0, 16.424], [10.496, 7.153, 17.226], [2.955, 7.018, 15.175], [0.313, 8.525, 13.563], [1.98, 8.208, 17.897], [10.413, 3.41, 7.358], [0.212, 4.328, 11.72], [3.54, 9.303, 14.495], [9.925, 9.15, 17.754]]}, "run_times": ["melt and quench of 2 cells with the learned potential PET-MAD, 64 runs (156 atoms): 2,113 to 5,849 s each on 4 vCPUs (AMD EPYC, Intel Xeon).", "r²SCAN relaxation, 127 runs (156 atoms): 108 to 734 s each on 16 vCPUs (AMD EPYC, Intel Xeon).", "HSE06 single point, 4 runs (156 atoms): 373 to 751 s each on 16 vCPUs (AMD EPYC, Intel Xeon)."]}